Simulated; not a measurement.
{"series": "F on the dangling bonds in a stack of nitrided SiO₂ on Si(001)", "what_changes": "the site", "about": "These values are gathered from the members' own records, and the series may have further members that aren't given here. A pair of members is compared in the methods that have both. The methods disagree on it if two put it in opposite orders, each by more than any stated margin, and it's otherwise too close to tell if one is within that margin. Signs are counted likewise. A percentage is null where the mean size is within the margin. Agreement between methods doesn't show that they're right.", "quantities": [{"quantity": "the binding energy against the free atoms or radicals, in eV, with the Fermi level at mid-gap in Si", "methods_and_checks": ["Plane-wave PAW DFT, with waves that fade out about a cutoff of 510 eV and end at 561, the one k-point (¼, ¼, ¼) and 0.01 eV of Gaussian smearing. The meta-GGA r²SCAN and the screened hybrid HSE06 each relaxed all the atoms, at a fixed lattice. The learned potential PET-MAD proposed the forms. Each defect is in its lowest held charge, and a group such as OH is whole unless a note says otherwise. A layer's band edges are calculated apart, in the same functional on a k-mesh, and lined up by the potential at its inner atoms. They are the bulk material's, and lack a thin layer's confinement, though a monolayer's are those of the lone sheet. A crystal's have r²SCAN's shift from spin–orbit coupling, which nothing else has, and a glass's lie in the tails of its bands. Against 10 measured activation energies of H₂'s reaction with dangling bonds and of the H's loss, with zero-point terms, HSE06 was 0.35 eV off on average (16% of their size). That missed our marks, but beat predicting no change between like cases. The others' mean misses were: HISS 0.36 eV (17%), r²SCAN 0.39 eV (18%). At the Si and Ge of a channel, its barriers counted from H₂ in the gas were on average 0.33 eV too low (21%), and its energies to free an H atom 0.48 eV too high (18%). Some of the measured barriers count from H₂ dissolved in the oxide, which could move that first error by 0.1 eV (6%) either way. Those are all in Si, SiGe, SiC or SiO₂, and no other material's, passivant's or step's energy was checked. r²SCAN's anharmonic X–H stretches were on average 2.6% from 12 measured ones, some of them on free surfaces. That failed our check, as it did no better between like cases than predicting no change. Against 10 measured levels of dangling bonds at Si and SiC under SiO₂, HSE06 was 0.58 eV off on average (28% of the gap). That failed our check, as it did no better between like cases than predicting no change. On Si its +1/0 levels were on average 0.31 eV too low (28%), and its 0/−1 levels 0.13 eV too high (12%). On SiC those of a C adatom over a second-layer C, which may not be the measured centre, were 2.01 eV too high (62%). Against 46 measured levels of main-group defects in bulk crystals, placed in the middle of such stacks' channels, HSE06 gave a value for 43, and was 0.13 eV off on average (7% of the gap). That missed our marks, but beat predicting no change between like cases. Against 24 measured levels of transition metals placed likewise, HSE06 was 0.18 eV off on average (13% of the gap). That passed our check. Against 9 measured levels in insulators, which are less surely assigned, HSE06 gave a value for 7, and was 0.54 eV off on average (8% of the insulator's calculated gap), mostly too low. That missed our marks, but beat predicting no change between like cases. Against 36 measured valence offsets at insulators, HSE06 was 0.73 eV off on average (36% of their size), mostly too low. That missed our marks, but beat predicting no change between like cases. HSE06's isotropic hyperfine couplings were a median of 22% from 9 measured ones. That missed our marks, but beat predicting no change between like cases."], "members": [{"member": "a dangling bond on N, backed by two Si, at H146, 2.0 Å into the amorphous SiO₂ from interface 2, Si(001) under nitrided SiO₂", "note": "At mid-gap HSE06 has the charge −1 when bare, and 0 with the passivant. The stack was built round an H atom at this site, so a larger passivant may have less room than one that was there as the insulator grew.", "HSE06": 1.85, "HISS": 1.96, "r²SCAN": 1.83}, {"member": "a dangling bond on Si, backed by three O, at H148, 5.9 Å into the amorphous SiO₂ from interface 1, Si(001) under nitrided SiO₂", "note": "The stack was built round an H atom at this site, so a larger passivant may have less room than one that was there as the insulator grew.", "HSE06": 6.66, "HISS": 6.82, "r²SCAN": 6.81}, {"member": "a dangling bond on Si, backed by three Si (a model of the Pb1 centre), at H136, 0.6 Å into the Si from interface 2, Si(001) under nitrided SiO₂", "note": "The stack was built round an H atom at this site, so a larger passivant may have less room than one that was there as the insulator grew.", "HSE06": 5.69, "HISS": 5.79, "r²SCAN": 5.82}, {"member": "a dangling bond on Si, backed by three Si, at H133, 1.4 Å into the Si from interface 1, Si(001) under nitrided SiO₂", "note": "The stack was built round an H atom at this site, so a larger passivant may have less room than one that was there as the insulator grew.", "HSE06": 5.6, "HISS": 5.7, "r²SCAN": 5.73}], "agreement": {"margin": 0.05, "all methods": {"on_each_member's_sign": {"agree": 4, "disagree": 0}, "on_each_pair's_order": {"agree": 6, "disagree": 0}}, "HISS against HSE06": {"on_each_member's_sign": {"agree": 4, "disagree": 0}, "on_each_pair's_order": {"agree": 6, "disagree": 0}, "mean_difference": 0.118, "mean_absolute_difference_as_percent_of_the_mean_size": 2.4, "mean_absolute_difference_in_changes_between_members_as_percent_of_their_mean_size": 1.3}, "r²SCAN against HSE06": {"on_each_member's_sign": {"agree": 4, "disagree": 0}, "on_each_pair's_order": {"agree": 6, "disagree": 0}, "mean_difference": 0.0975, "mean_absolute_difference_as_percent_of_the_mean_size": 2.2, "mean_absolute_difference_in_changes_between_members_as_percent_of_their_mean_size": 3.5}}}, {"quantity": "the energy that passivation takes up, in eV, with atoms exchanged with their elements and the Fermi level at mid-gap in Si", "methods_and_checks": ["Plane-wave PAW DFT, with waves that fade out about a cutoff of 510 eV and end at 561, the one k-point (¼, ¼, ¼) and 0.01 eV of Gaussian smearing. The meta-GGA r²SCAN and the screened hybrid HSE06 each relaxed all the atoms, at a fixed lattice. The learned potential PET-MAD proposed the forms. Each defect is in its lowest held charge, and a group such as OH is whole unless a note says otherwise. A layer's band edges are calculated apart, in the same functional on a k-mesh, and lined up by the potential at its inner atoms. They are the bulk material's, and lack a thin layer's confinement, though a monolayer's are those of the lone sheet. A crystal's have r²SCAN's shift from spin–orbit coupling, which nothing else has, and a glass's lie in the tails of its bands. Against 10 measured activation energies of H₂'s reaction with dangling bonds and of the H's loss, with zero-point terms, HSE06 was 0.35 eV off on average (16% of their size). That missed our marks, but beat predicting no change between like cases. The others' mean misses were: HISS 0.36 eV (17%), r²SCAN 0.39 eV (18%). At the Si and Ge of a channel, its barriers counted from H₂ in the gas were on average 0.33 eV too low (21%), and its energies to free an H atom 0.48 eV too high (18%). Some of the measured barriers count from H₂ dissolved in the oxide, which could move that first error by 0.1 eV (6%) either way. Those are all in Si, SiGe, SiC or SiO₂, and no other material's, passivant's or step's energy was checked. r²SCAN's anharmonic X–H stretches were on average 2.6% from 12 measured ones, some of them on free surfaces. That failed our check, as it did no better between like cases than predicting no change. Against 10 measured levels of dangling bonds at Si and SiC under SiO₂, HSE06 was 0.58 eV off on average (28% of the gap). That failed our check, as it did no better between like cases than predicting no change. On Si its +1/0 levels were on average 0.31 eV too low (28%), and its 0/−1 levels 0.13 eV too high (12%). On SiC those of a C adatom over a second-layer C, which may not be the measured centre, were 2.01 eV too high (62%). Against 46 measured levels of main-group defects in bulk crystals, placed in the middle of such stacks' channels, HSE06 gave a value for 43, and was 0.13 eV off on average (7% of the gap). That missed our marks, but beat predicting no change between like cases. Against 24 measured levels of transition metals placed likewise, HSE06 was 0.18 eV off on average (13% of the gap). That passed our check. Against 9 measured levels in insulators, which are less surely assigned, HSE06 gave a value for 7, and was 0.54 eV off on average (8% of the insulator's calculated gap), mostly too low. That missed our marks, but beat predicting no change between like cases. Against 36 measured valence offsets at insulators, HSE06 was 0.73 eV off on average (36% of their size), mostly too low. That missed our marks, but beat predicting no change between like cases. HSE06's isotropic hyperfine couplings were a median of 22% from 9 measured ones. That missed our marks, but beat predicting no change between like cases."], "members": [{"member": "a dangling bond on N, backed by two Si, at H146, 2.0 Å into the amorphous SiO₂ from interface 2, Si(001) under nitrided SiO₂", "note": "At mid-gap HSE06 has the charge −1 when bare, and 0 with the passivant. The stack was built round an H atom at this site, so a larger passivant may have less room than one that was there as the insulator grew.", "HSE06": -1.08, "HISS": -1.31, "r²SCAN": -0.98}, {"member": "a dangling bond on Si, backed by three O, at H148, 5.9 Å into the amorphous SiO₂ from interface 1, Si(001) under nitrided SiO₂", "note": "The stack was built round an H atom at this site, so a larger passivant may have less room than one that was there as the insulator grew.", "HSE06": -5.88, "HISS": -6.18, "r²SCAN": -5.96}, {"member": "a dangling bond on Si, backed by three Si (a model of the Pb1 centre), at H136, 0.6 Å into the Si from interface 2, Si(001) under nitrided SiO₂", "note": "The stack was built round an H atom at this site, so a larger passivant may have less room than one that was there as the insulator grew.", "HSE06": -4.91, "HISS": -5.14, "r²SCAN": -4.96}, {"member": "a dangling bond on Si, backed by three Si, at H133, 1.4 Å into the Si from interface 1, Si(001) under nitrided SiO₂", "note": "The stack was built round an H atom at this site, so a larger passivant may have less room than one that was there as the insulator grew.", "HSE06": -4.82, "HISS": -5.05, "r²SCAN": -4.87}], "agreement": {"margin": 0.05, "all methods": {"on_each_member's_sign": {"agree": 4, "disagree": 0}, "on_each_pair's_order": {"agree": 6, "disagree": 0}}, "HISS against HSE06": {"on_each_member's_sign": {"agree": 4, "disagree": 0}, "on_each_pair's_order": {"agree": 6, "disagree": 0}, "mean_difference": -0.247, "mean_absolute_difference_as_percent_of_the_mean_size": 5.9, "mean_absolute_difference_in_changes_between_members_as_percent_of_their_mean_size": 1.4}, "r²SCAN against HSE06": {"on_each_member's_sign": {"agree": 4, "disagree": 0}, "on_each_pair's_order": {"agree": 6, "disagree": 0}, "mean_difference": -0.02, "mean_absolute_difference_as_percent_of_the_mean_size": 1.7, "mean_absolute_difference_in_changes_between_members_as_percent_of_their_mean_size": 3.7}}}]}